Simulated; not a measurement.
{"formula": "Sr2GdRuO6", "space_group": "P2_1/c", "property": "band gap", "method": {"name": "HSE06, without phonons or spin–orbit coupling", "program": "dft", "known_error": "In our one test on a magnet of a 4d or 5d metal HSE06's gap was about 2 eV wider than the measured one, and in 44 magnetic insulators of 3d metals it missed by 0.7 eV on average."}, "notes": ["Whether the gap is direct is judged in the zone of the magnetic cell, which is twice as large as the crystal's primitive cell and folds its bands.", "HSE06 with spin–orbit coupling isn't set up here for magnets.", "The remaining notes are on the crystal's structure and ground state.", "r²SCAN can choose the wrong magnetic order, or give one to a crystal that really has none."], "caution": "The crystal's structure or ground state is in some doubt; see the notes after the results.", "values": {"band_gap_eV": 2.36, "gap_type": "direct", "least_direct_gap_eV": 2.36, "band_gap_with_spin_orbit_eV": null}, "structure": {"cell": {"a": 5.792, "b": 5.852, "c": 10.013, "beta": 124.9}, "sites": [["Sr", "4e", 0.2596, 0.0374, 0.7507], ["Gd", "2a", 0, 0, 0], ["Ru", "2d", 0.5, 0, 0.5], ["O", "4e", 0.1922, 0.0203, 0.2689], ["O", "4e", 0.2713, 0.6959, 0.0397], ["O", "4e", 0.3498, 0.23, 0.0422]], "relaxed_in": "r²SCAN", "starting_structure": "a calculated one from the Materials Project"}, "ground_state": {"method": "r²SCAN", "program": "dft", "energy_above_hull_meV_per_atom": 0, "band_gap_eV": 1.08, "magnetic_order": "antiferromagnetic"}, "notes_on_the_results": {"notes": ["The remaining notes are on the crystal's structure and ground state.", "In rougher runs, whose k-points may differ, another magnetic order has nearly the lowest one's energy, and a gap in r²SCAN that is about 0.4 eV wider.", "The ground state leaves out spin–orbit coupling, which is strong on Ru, and can change or remove the moments, and with them the order and any gap."]}, "run_times": {"this_property": ["HSE06 single point with band energies (40 atoms, 16 k-points, bands at 4 k-points, spin-polarised): 53 s on 32 vCPUs (AMD EPYC)."]}}